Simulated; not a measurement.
{"formula": "AgCl", "space_group": "Fm-3m", "property": "refractive index and optical absorption", "method": {"name": "r²SCAN by independent particles, moved to HSE06's gap, without excitons, local fields, phonons or spin–orbit coupling", "program": "our DFT code", "known_error": "In our tests on 54 crystals with direct gaps over 1.2 eV, it missed the refractive index measured below the gap by 3% on average, while Abbe numbers were about a quarter too high, and absorption near the edge was often only half the measured."}, "notes": ["The onsets share the error of HSE06's gap. In our tests on 80 compounds of Cu or Ag, HSE06 missed the measured gap by 0.35 eV on average, and was usually too narrow.", "Coordinates of k are in the reciprocal axes of the conventional cell.", "The remaining notes are on the crystal's structure and ground state.", "r²SCAN puts Cu's and Ag's filled d levels too high, so such a compound's gap is typically 1 to 2 eV too narrow, and can close."], "caution": "Some of these results are doubtful; see the notes after them.", "structure": {"cell": {"a": 5.546}, "sites": [["Ag", "4a", 0, 0, 0], ["Cl", "4b", 0.5, 0.5, 0.5]], "relaxed_in": "r²SCAN", "starting_structure": "a measured one from the Crystallography Open Database"}, "values": {"refractive_index_at_long_wavelengths": 2.07, "electronic_permittivity": 4.28, "refractive_index_at_589_nm": 2.13, "abbe_number": null, "onset_of_direct_absorption_at_1_per_μm_eV": 4.53, "onset_above_band_gap_eV": 2.12, "onset_of_direct_absorption_at_10_per_μm_eV": 4.55, "direct_absorption_at_589_nm_per_μm": 0, "efficiency_of_an_ideal_solar_cell_0.5_μm_thick_by_direct_absorption_percent": 0.0}, "measured": ["The measured electronic permittivity is 4 (quoted by Lorin et al., arXiv:2009.08699, 2020).", "The measured refractive index is 1.978, for light of 10.5 μm, at 23.9 °C (quoted by Ballard et al., University of Michigan Report 2389-11-S, 1959).", "An index that is measured with visible or near-infrared light lies above its long-wavelength limit, and the more so the nearer the light is to the gap.", "Measured: electronic permittivity 3.97 (low temperature).", "Measured: electronic permittivity 4 (square of refractive index).", "Measured: electronic permittivity 4.04 (square of refractive index).", "Measured: refractive index 2.071 (chlorargyrite, at 589 nm).", "Measured: refractive index 2.07 (printed as n_e).", "Measured: refractive index 2.07 (chlorargyrite, at 589 nm, cubic)."], "ground_state": {"method": "r²SCAN", "program": "our DFT code", "energy_above_hull_meV_per_atom": 0, "magnetic_order": "none"}, "notes_on_the_results": {"notes": ["Every transition is moved up by 0.97 eV, which makes the least direct gap 4.53 eV, as in HSE06. The band gap in HSE06 is 2.41 eV, and without phonons nothing is absorbed between the two.", "The transition across r²SCAN's least direct gap, at a point near k = (0.11, 0.11, 0), is allowed: its Kane energy 2|p|²/m is 2.32 eV, as a mean over polarisations.", "Up to 12 eV, the mean ε₂, smoothed, has peaks of 7.0 at 6.2 eV, 4.1 at 7.8 eV, 5.6 at 10.0 eV and 5.0 at 11.6 eV.", "The index rises by 0.0442 from 656 to 486 nm, for an Abbe number of 25.5, which doesn't count, since with phonons the crystal would absorb some of that light across its indirect gap.", "Sunlight (AM1.5G) offers 7.4 mA/cm² above the band gap of 2.41 eV, of which a film 500 nm thick on a mirror, with no reflection at its front, absorbs 0.0 by direct transitions. With only the radiative loss of a perfect absorber with that gap, a film's efficiency would be 0.0%. With so indirect a gap a real film also absorbs with a phonon's help, as silicon does, and could be far more efficient.", "Spin–orbit coupling, which is left out, narrows the band gap by 0.05 eV, and may move the onsets by as much.", "The remaining notes are on the crystal's structure and ground state.", "Only estimates put some other structures of this formula higher, so one may still be lower. They rest partly on a stored DFT result in VASP's r²SCAN+rVV10, shifted by a fit to the scale of our DFT code's r²SCAN, and partly on structures that a learned potential relaxed, and DFT didn't."]}, "run_times": {"this_property": ["Our DFT code, HSE06 single point with band energies (2 atoms, 7×7×7 k-mesh, bands at 2 k-points): 15 s on 16 vCPUs (Intel Xeon).", "Our DFT code, r²SCAN single point with independent-particle optics, 2 runs (2 atoms, 7×7×7 k-mesh): 6 s (1 k-point for the optics, 6 empty bands) and 11 s (9 empty bands) on 4 vCPUs (Intel Xeon).", "Together these used 5.1 vCPU-minutes."]}}